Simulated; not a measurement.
{"formula": "CaGa2O(BO3)2", "space_group": "R32", "property": "electric field gradients and quadrupole couplings", "method": {"name": "r²SCAN", "program": "dft", "known_error": "In our tests on 74 crystals, 83 quadrupole couplings of various elements lay typically 10% from the measured ones, and within 25% four times in five, though small ones can be far off."}, "notes": ["The gradients are for atoms at rest. Vzz is the tensor's principal value of largest size. A coupling is the size of eQVzz/h, for the isotope's tabulated quadrupole moment Q (Stone, IAEA, INDC(NDS)-0833, 2021). A site's number counts its element's sites in the structure's order.", "The remaining notes are on the crystal's structure and ground state.", "The gap in r²SCAN is typically 20 to 30% too narrow, by our tests."], "structure": {"cell": {"a": 4.85, "c": 24.282}, "sites": [["Ca", "3a", 0, 0, 0], ["Ga", "6c", 0, 0, 0.4282], ["B", "6c", 0, 0, 0.2688], ["O", "3b", 0, 0, 0.5], ["O", "18f", 0.0198, 0.2923, 0.2708]], "relaxed_in": "r²SCAN", "starting_structure": "a calculated one, made by putting other elements into a structure from the Materials Project or the Crystallography Open Database and relaxing it with the learned potential PET-OMat"}, "values": {"sites": {"Ca": {"Vzz_1e21_V_per_m2": -3.69, "asymmetry": 0.0, "isotope": "43Ca", "quadrupole_coupling_size_MHz": 3.64, "highest_NQR_line_MHz": 0.78}, "Ga": {"Vzz_1e21_V_per_m2": -7.95, "asymmetry": 0.0, "Vzz_axis": "along c (towards a neighbouring O)", "isotope": "69Ga", "quadrupole_coupling_size_MHz": 32.9, "highest_NQR_line_MHz": 16.4}, "B": {"Vzz_1e21_V_per_m2": 2.67, "asymmetry": 0.0, "isotope": "11B", "quadrupole_coupling_size_MHz": 2.62, "highest_NQR_line_MHz": 1.31}, "O1": {"Vzz_1e21_V_per_m2": 12.6, "asymmetry": 0.0, "isotope": "17O", "quadrupole_coupling_size_MHz": 7.8, "highest_NQR_line_MHz": 2.34}, "O2": {"Vzz_1e21_V_per_m2": 7.45, "asymmetry": 0.78, "isotope": "17O", "quadrupole_coupling_size_MHz": 4.61, "highest_NQR_line_MHz": 1.26}}}, "ground_state": {"method": "r²SCAN", "program": "dft", "energy_above_hull_meV_per_atom": 47, "magnetic_order": "none"}, "notes_on_the_results": {"notes": ["By Löwdin's projections, Ga's p orbital along the axis of Vzz holds 0.42 electrons, and the two across it 0.38 each on average. These counts move charge from anions to cations, so they compare only between sites with like neighbours, and to about 0.03 electron. In our tests an imbalance of under 0.2 electron followed the gradient poorly."]}, "run_times": {"this_property": ["r²SCAN single point with electric field gradients (12 atoms, 256 k-points): 11 s on 4 vCPUs (AMD EPYC).", "r²SCAN single point (12 atoms, 256 k-points): 11 s on 4 vCPUs (AMD EPYC).", "Together these used 88 vCPU-seconds."]}}